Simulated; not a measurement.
{"formula": "CuGaOS", "space_group": "P2_1/c", "property": "Seebeck coefficient against doping and temperature", "of": {"carriers": "holes"}, "method": {"name": "Boltzmann equation at a constant relaxation time, on r²SCAN's bands with spin–orbit coupling", "program": "The DFT code and BoltzTraP2 26.3.1", "known_error": "In our tests on 18 doped crystals with gaps under 1 eV in r²SCAN, it missed 76 measured coefficients by 24 μV/K in the median, and nine in ten by under 100. Our checks add no k-points between the lines that a note describes, so a value can occasionally be off by several times what they show, above all where many bands cross near an edge, as in a supercell."}, "notes": ["The undoped values hang on the gap, and the coefficient above all on the assumption that electrons and holes have the same relaxation time. At 300 K they hold only for a perfect crystal, since a real one's defects can outnumber so few carriers.", "Each mass is that of one parabolic band with as many holes and the same conductivity or Seebeck coefficient. Those are of the holes alone, and count the undoped crystal's own among them.", "While one sign of carrier conducts, the coefficient depends on how the relaxation time changes with energy, and not on its length. The second set of values has scattering in proportion to the density of states, which in doped crystals missed measurements by more, nearly always falling short, and sometimes had the wrong sign.", "Doping only moves the Fermi level in the static crystal's bands, which is crude at 10²¹ per cm³. Phonon drag and polarons are left out, and whether the crystal can be so doped or so heated isn't calculated.", "The remaining notes are on the crystal's structure and ground state.", "r²SCAN puts Cu's and Ag's filled d levels too high, so such a compound's gap is typically 0.6 to 1.1 eV too narrow, and can close."], "caution": "Some of these results are doubtful; see the notes after them.", "values": {"net_doping_per_cm3": [1e+18, 1e+19, 1e+20, 1e+21], "seebeck_coefficient_microvolt_per_K": {"300 K": [693, 495, 301, 123], "600 K": [-160, 474, 370, 175], "900 K": [-168, -55, 361, 202]}, "seebeck_coefficient_with_scattering_by_density_of_states_microvolt_per_K": {"300 K": [579, 437, 250, 111], "600 K": [-349, -407, 258, 163], "900 K": [-208, -248, -255, 164]}, "seebeck_coefficient_by_axis_microvolt_per_K": {"best conducting": {"300 K": [702, 505, 309, 123], "600 K": [15, 523, 372, 175], "900 K": [-249, 101, 381, 201]}, "second": {"300 K": [677, 480, 288, 122], "600 K": [-143, 476, 367, 174], "900 K": [null, -36, 362, 201]}, "third": {"300 K": [701, 513, 317, 140], "600 K": [-400, -126, 383, 207], "900 K": [null, -301, null, 232]}}, "conductivity_over_relaxation_time_1e18_per_ohm_m_s": {"300 K": [0.014, 0.14, 1.4, 14], "600 K": [0.1, 0.15, 1.4, 14], "900 K": [0.84, 0.62, 1.4, 13]}, "conductivity_over_relaxation_time_by_axis_1e18_per_ohm_m_s": {"best conducting": {"300 K": [0.025, 0.25, 2.5, 26], "600 K": [0.11, 0.27, 2.6, 26], "900 K": [0.85, 0.72, 2.5, 24]}, "second": {"300 K": [0.017, 0.17, 1.6, 15], "600 K": [0.1, 0.16, 1.5, 15], "900 K": [0.83, 0.62, 1.5, 14]}, "third": {"300 K": [0.00073, 0.0073, 0.074, 0.79], "600 K": [0.087, 0.023, 0.088, 0.92], "900 K": [0.83, 0.5, 0.17, 1.0]}}, "undoped_seebeck_coefficient_microvolt_per_K": {"300 K": -558, "600 K": -262, "900 K": -175}, "undoped_seebeck_coefficient_with_scattering_by_density_of_states_microvolt_per_K": {"300 K": -669, "600 K": -311, "900 K": -202}, "undoped_seebeck_coefficient_by_axis_microvolt_per_K": {"best conducting": {"300 K": -539, "600 K": -250, "900 K": -265}, "second": {"300 K": null, "600 K": -371, "900 K": -163}, "third": {"300 K": null, "600 K": -161, "900 K": -94}}, "undoped_conductivity_over_relaxation_time_1e18_per_ohm_m_s": {"300 K": 0.00082, "600 K": 0.14, "900 K": 0.88}, "undoped_conductivity_over_relaxation_time_by_axis_1e18_per_ohm_m_s": {"best conducting": {"300 K": 0.00087, "600 K": 0.14, "900 K": 0.9}, "second": {"300 K": 0.00081, "600 K": 0.14, "900 K": 0.87}, "third": {"300 K": 0.00079, "600 K": 0.14, "900 K": 0.86}}, "undoped_carriers_of_each_sign_per_cm3": {"300 K": 5200000000000000.0, "600 K": 9.8e+17, "900 K": 7e+18}, "fermi_level_below_the_valence_band_top_eV": {"300 K": [-0.14, -0.08, -0.02, 0.07], "600 K": [-0.31, -0.22, -0.1, 0.05], "900 K": [-0.39, -0.34, -0.19, 0.01]}, "conductivity_mass_in_electron_masses": {"300 K": [2.0, 2.0, 2.0, 2.0], "600 K": [2.0, 2.0, 2.0, 2.1], "900 K": [2.1, 2.1, 2.1, 2.2]}, "seebeck_mass_in_electron_masses": {"300 K": [4.7, 4.7, 4.8, 4.7], "600 K": [4.2, 4.2, 4.2, 3.9], "900 K": [3.5, 3.5, 3.5, 3.3]}, "highest_power_factor_over_relaxation_time_1e10_W_per_m_K2_s": {"300 K": 22, "600 K": 42, "900 K": 53}, "doping_at_that_power_factor_per_cm3": {"300 K": 7e+20, "600 K": 1e+21, "900 K": 1e+21}, "seebeck_coefficient_at_that_power_factor_microvolt_per_K": {"300 K": 149, "600 K": 175, "900 K": 202}, "gap_of_these_bands_eV": 0.43}, "structure": {"cell": {"a": 8.685, "b": 5.255, "c": 5.884, "beta": 86.36}, "sites": [["Cu", "4e", 0.0231, 0.2452, 0.4938], ["Ga", "4e", 0.3911, 0.0846, 0.6725], ["O", "4e", 0.468, 0.1907, 0.3785], ["S", "4e", 0.1461, 0.5139, 0.2384]], "relaxed_in": "r²SCAN", "starting_structure": "a calculated one from the Open Quantum Materials Database"}, "ground_state": {"method": "r²SCAN", "program": "dft", "energy_above_hull_meV_per_atom": 90, "magnetic_order": "none"}, "notes_on_the_results": {"notes": ["The undoped crystal's own electrons and holes change the coefficient by 10 μV/K or more up to 10¹⁹ per cm³ at 600 K and up to 10²⁰ at 900 K, and the second set's often at heavier doping and lower temperature too. Those values, of which some even have their sign reversed, hang on the gap, and on giving electrons and holes the same relaxation time. r²SCAN usually makes a gap too narrow. HSE06 gives these bands a gap of 1.33 eV.", "The bands have a gap of 0.43 eV, against a gap of 0.44 eV without spin–orbit coupling.", "Within 0.3 eV of their top, the valence bands have maxima at Γ (one valley), at the zone-boundary point k = (0.5, 0, 0) (one valley, 0.05 eV lower) and at a point near k = (0.35, 0.5, −0.35) (2 valleys, 0.29 eV lower). Here k is in the reciprocal axes of the conventional cell. Valleys with a barrier of under 15 meV between them count as one. Where two bands cross, the interpolation can make the crossing look like a valley.", "The sums count the calculated bands' states within 1.2 eV of the band edges, with BoltzTraP2's limit on the Fermi function's argument (fd._FD_XMAX) set to 60. For the second set, our script finds the mean squared velocity at each energy in bins of 0.005 meV, on up to eight randomly shifted k-meshes.", "BoltzTraP2 interpolated the bands from 721 k-points that symmetry leaves distinct, and misses further points near the edges by about 1 meV. The crystal's lattice planes lie up to 8.7 Å apart, so each k-point near a band edge was put on a line of 12 across the zone, at right angles to those planes. As a check, the sums were repeated with lines of half as many, and with a Fourier series that is smoother from one line to the next, each time with other random shifts. That changes the given tables of Seebeck coefficients and conductivities by 3% or less, with a coefficient's size taken as at least 86 μV/K and at most 500. Any that it changes by over 5%, or doesn't give, is null, as is an axis's coefficient wherever its conductivity is. So is any mass or power factor that rests on one, or itself changes by over 10%, or whose best doping isn't settled.", "The values without an axis are for grains of all orientations side by side. In so low a symmetry the axes are the conductivity's principal ones, which are found anew at each doping and temperature. It can conduct under 5% as well along the third as it does at best, so the coefficient there is of little use, and a few carriers of the other sign can set it.", "The highest power factor is sought among the dopings of 10¹⁷ to 10²¹ per cm³ that give the coefficient the carriers' own sign, and leave the Fermi level within 0.5 eV of the gap. At 600 and 900 K it is still rising at one of those limits."]}, "run_times": {"this_property": ["r²SCAN+SOC single point with band energies, 6 runs (16 atoms, 72 k-points): from 36 s (bands at 48 k-points) to 2.7 min (bands at 208 k-points) on 16 vCPUs, summing to 7.7 min.", "BoltzTraP2, band interpolation and Boltzmann transport, 3 runs (16 atoms, 9 bands): from 29 s to 52 s (both of those: 721 irreducible k-points) on 4 vCPUs (AMD EPYC), summing to 2.0 min.", "BoltzTraP2, band interpolation and search for valleys (16 atoms, 9 bands, 310 irreducible k-points): 14 s on 4 vCPUs (AMD EPYC).", "Together these used 2.2 vCPU-hours."]}}